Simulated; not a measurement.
{"formula": "Ba2BiNbO6", "space_group": "C2/m", "property": "band gap", "method": {"name": "HSE06, without phonons or spin–orbit coupling, but for the values that name the coupling", "program": "dft", "known_error": "In our tests on 25 oxides of early transition metals to which it gave 2 to 4 eV, HSE06 missed the measured gap, mostly an edge of absorption, by 0.4 eV on average, and was usually too wide."}, "notes": ["The change that spin–orbit coupling makes to the gap is from HSE06 made self-consistent with it.", "Coordinates of k are in the reciprocal axes of the conventional cell."], "structure": {"cell": {"a": 10.46, "b": 6.044, "c": 6.111, "beta": 125.28}, "sites": [["Ba", "4i", 0.2489, 0, 0.744], ["Bi", "2a", 0, 0, 0], ["Nb", "2d", 0, 0.5, 0.5], ["O", "4i", 0.271, 0, 0.2066], ["O", "8j", 0.0351, 0.2675, 0.3075]], "relaxed_in": "r²SCAN", "starting_structure": "a calculated one from the Alexandria database"}, "values": {"band_gap_eV": 3.09, "gap_type": "indirect", "valence_top_at": "zone-boundary point k = (0.5, 0.5, 0)", "conduction_bottom_at": "zone-boundary point k = (1, 0, −0.5)", "least_direct_gap_eV": 3.15, "least_direct_gap_at": "zone-boundary point k = (1, 0, −0.5)", "band_gap_with_spin_orbit_eV": 2.66, "least_direct_gap_with_spin_orbit_eV": 2.72}, "measured": ["Measured on Ba2BiNbO6 (double perovskite, R-3): band gap 2.8 eV (film, 300 K, UV-vis-NIR absorption).", "Measured on Ba2BiNbO6 (double perovskite, R-3): smallest direct gap 3.24 eV (film, UV-vis transmission and reflection)."], "ground_state": {"method": "r²SCAN", "program": "dft", "energy_above_hull_meV_per_atom": 22, "band_gap_eV": 2.38, "band_gap_with_spin_orbit_eV": 2.01, "magnetic_order": "none"}, "run_times": {"this_property": ["HSE06 single point with band energies, 2 runs (10 atoms): 10 s (3×3×3 k-mesh, bands at 2 k-points) and 15 s (4×4×4 k-mesh, bands at 1 k-point) on 16 vCPUs (Intel Xeon).", "HSE06+SOC single point with band energies (10 atoms, 3×3×3 k-mesh, bands at 2 k-points): 95 s on 16 vCPUs (Intel Xeon).", "Together these used 32 vCPU-minutes."]}}